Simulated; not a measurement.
{"formula": "GaSbO3", "space_group": "Pcca", "property": "relaxed structure and formation energy", "method": {"name": "r²SCAN", "program": "dft", "known_error": "On oxides and halides in our tests, it missed measured formation enthalpies by 0.07 eV per atom and volumes by 1% on average. Its competing phases and elements may have used any of our builds. Put on one zero, their energies agreed within 0.13 meV per atom in nine of ten, but about one magnetic run in fifty ended in another state."}, "notes": ["A learned potential took the relaxation's first steps, and DFT finished it. No distortion of lower symmetry was looked for, except any that an order of spins or orbitals brings, so the crystal may be unstable against one.", "The values with spin–orbit coupling rest on a further run, with no atom moved. All the others leave it out.", "The hull is built from a list of measured and predicted phases of these elements, in the same method. Most of those were relaxed by a learned potential and then loosely by DFT, which in a few left the potential's cell as it was.", "A label such as O1 counts that element's sites, in the structure's order.", "The formation energy is relative to α-Ga, rhombohedral Sb and O₂ molecules.", "Our list of phases has no other structure of this formula, so none was compared.", "The gap in r²SCAN is typically 20 to 30% too narrow, by our tests."], "structure": {"cell": {"a": 5.338, "b": 5.042, "c": 9.947}, "sites": [["Ga", "4d", 0.25, 0, 0.142], ["Sb", "4e", 0.25, 0.5, 0.3973], ["O", "4c", 0, 0.1274, 0.25], ["O", "8f", 0.0929, 0.2726, 0.5441]], "relaxed_in": "r²SCAN", "before_relaxation": {"source": "a guess, made by putting other elements into another crystal's structure, and relaxing or resizing it with learned potentials", "space_group": "Pcca", "cell": {"a": 5.345, "b": 5.061, "c": 9.862}, "sites": [["Ga", "4d", 0.25, 0, 0.1416], ["Sb", "4e", 0.25, 0.5, 0.3957], ["O", "4c", 0, 0.1304, 0.25], ["O", "8f", 0.0921, 0.2733, 0.5446]]}}, "values": {"formation_energy_eV_per_atom": -1.682, "energy_above_hull_meV_per_atom": 66, "cohesive_energy_eV_per_atom": 4.46, "band_gap_eV": 1.99, "gap_is_direct": true, "least_direct_gap_eV": 1.99, "density_g_per_cm3": 5.94, "volume_Å3_per_atom": 13.39, "magnetic_order": "none", "formation_energy_with_spin_orbit_eV_per_atom": -1.674, "band_gap_with_spin_orbit_eV": 1.98, "least_direct_gap_with_spin_orbit_eV": 1.98, "dimensions_of_bonding": 3, "is_polar": false, "nearest_neighbours_Å": {"Ga–O": 1.83, "Sb–O": 2.04}, "neighbours": {"Ga": "4 O (2 at 1.83 and 2 at 1.88 Å) [GaO₄ tetrahedron, angles 104 to 118°]", "Sb": "6 O (2 at 2.04, 2 at 2.24 and 2 at 2.73 Å)", "O1": "2 Ga at 1.83 Å (139° apart) and 2 Sb at 2.73 Å", "O2": "1 Ga at 1.88 Å and 2 Sb at 2.04 and 2.24 Å"}, "shortest_distances_of_other_pairs_Å": {"Sb–Sb": 3.36, "Ga–Ga": 3.43, "Ga–Sb": 3.5}, "lowest_mixture_of_other_formulas": [{"formula": "Ga4Sb2O9", "space_group": "Pbam", "share_of_atoms": 0.75, "formation_energy_eV_per_atom": -1.862, "structure_is_by_analogy": true}, {"formula": "Sb2O3", "space_group": "Fd-3m", "share_of_atoms": 0.25, "formation_energy_eV_per_atom": -1.406, "structure_is_from": "the Materials Project"}], "energy_above_that_mixture_meV_per_atom": 66}, "notes_on_the_results": {"notes": ["Through its 4 O, Ga shares corners with 2 Ga (Ga–O–Ga 139°) and 8 Sb. Through its 6 O, Sb shares edges with 2 Sb, and corners with 8 Ga and 2 Sb (Sb–O–Sb 93°).", "The relaxed crystal is itself among the listed phases, one built by analogy with a form of BiGaO₃.", "No moments survive from a start with parallel spins.", "The band gap is direct, at the zone-boundary point k = (0, 0.5, 0). Here k is in the reciprocal axes of the conventional cell."]}, "run_times": {"relaxation_and_ground_state": ["The learned potential PET-MAD, first guess at the structure, which DFT may not use (20 atoms): 12 s on 4 vCPUs (Intel Xeon).", "r²SCAN single point, 3 runs (20 atoms): from 12 s (24 k-points) to 24 s (144 k-points) on 4 vCPUs (AMD EPYC), summing to 51 s.", "r²SCAN relaxation (20 atoms, 36 k-points, 7 steps): 17 s on 4 vCPUs (AMD EPYC).", "r²SCAN single point with band energies (20 atoms, 36 k-points, bands at 72 k-points): 11 s on 16 vCPUs (AMD EPYC).", "r²SCAN single point with band energies (20 atoms, 36 k-points, bands at 4 k-points): 12 s on 4 vCPUs (AMD EPYC).", "r²SCAN+SOC single point with band energies (20 atoms, 24 k-points, bands at 12 k-points): 10 s on 16 vCPUs (AMD EPYC).", "Together these used 12 vCPU-minutes."]}}